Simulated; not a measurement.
{"formula": "CaCu2Si2", "space_group": "I4/mmm", "property": "Seebeck coefficient against doping and temperature", "of": {"carriers": "holes"}, "method": {"name": "Boltzmann equation at a constant relaxation time, on HSE06's bands with spin–orbit coupling, as our own script fitted them to its levels and r²SCAN's", "program": "The DFT code and BoltzTraP2 26.3.1", "known_error": "In our tests on five undoped semimetals at 300 K, it had the wrong sign in two, and missed the measured coefficients by 8 to 79 μV/K, while it gave another, Fe₂VAl, a false gap of about 1 eV. In later tests with the DFT code on ScAs and WSi₂, whose bands overlap by over 1 eV, it had the right signs, and missed their small coefficients by up to 7 μV/K. Our only test on a doped crystal whose bands overlap by over 0.1 eV in r²SCAN was Cu₃SbSe₄, which is really a semiconductor, and there it missed measured coefficients by up to 370 μV/K."}, "notes": ["Each mass is that of one parabolic band with as many holes and the same conductivity or Seebeck coefficient. Those are of the holes alone, and count the undoped crystal's own among them. The Seebeck mass is null where no such band was found.", "The values without an axis are for grains of all orientations side by side.", "While one sign of carrier conducts, the coefficient depends on how the relaxation time changes with energy, and not on its length. The second set of values has scattering in proportion to the density of states, which in doped crystals missed measurements by more, nearly always falling short, and sometimes had the wrong sign. Among undoped semimetals it had the measured sign in CoSi, NbP, NbAs, TaAs and ScAs, but on r²SCAN's bands not in Fe₂VAl.", "Doping only moves the Fermi level in the static crystal's bands, which is crude at 10²¹ per cm³. Phonon drag and polarons are left out, and whether the crystal can be so doped or so heated isn't calculated."], "caution": "Some of these results are doubtful; see the notes after them.", "values": {"seebeck_coefficient_microvolt_per_K": null}, "structure": {"cell": {"a": 4.035, "c": 9.855}, "sites": [["Ca", "2a", 0, 0, 0], ["Cu", "4d", 0, 0.5, 0.25], ["Si", "4e", 0, 0, 0.3798]], "relaxed_in": "r²SCAN", "starting_structure": "a measured one from the Crystallography Open Database"}, "ground_state": {"method": "r²SCAN", "program": "dft", "energy_above_hull_meV_per_atom": 0, "magnetic_order": "none"}, "notes_on_the_results": {"notes": ["The fit to HSE06's levels misses by more than our check allows. So the figures are only a guide, and aren't counted as this crystal's values.", "The bands are r²SCAN's, corrected by a fit to HSE06's own levels at 100 k-points. Near the edges the fit misses a point that is left out of it by about 157 meV, on average.", "The bands have an overlap of 4.09 eV, against an overlap of 3.50 eV in r²SCAN with spin–orbit coupling. A narrow gap or an overlap can change much with the method, and these results with it.", "Within 0.3 eV of their top, the valence bands have maxima at a point near k = (0.13, 0.12, 1) (4 valleys). Here k is in the reciprocal axes of the conventional cell. Valleys with a barrier of under 15 meV between them count as one.", "BoltzTraP2 interpolated the bands from 825 k-points that symmetry leaves distinct, and misses further points in and around the overlap by about 12 meV.", "If the real crystal has a gap, even HSE06 may leave it too narrow or closed, since the structure was relaxed without one, which can move the bonds that set it.", "The undoped crystal's own electrons and holes change the coefficient by 10 μV/K or more up to 10²⁰ per cm³ at 300 K, up to 10²¹ at 600 K and up to 10²¹ at 900 K, and the second set's often at heavier doping and lower temperature too. Those values hang on the overlap, and on giving electrons and holes the same relaxation time.", "The undoped values hang on the overlap, and the coefficient above all on the assumption that electrons and holes have the same relaxation time.", "The highest power factor is sought among the dopings of 10¹⁷ to 10²¹ per cm³ that give the coefficient the carriers' own sign, and leave the Fermi level within 0.5 eV of the overlap. At 600 and 900 K it is still rising at one of those limits. At 300, 600 and 900 K its coefficient is under 100 μV/K in size, so the carriers' own conduction of heat would leave a poor thermoelectric."]}, "run_times": {"this_property": ["r²SCAN+SOC single point with band energies, 10 runs (5 atoms, 600 k-points): from 9 s (bands at 21 k-points) to 17 s (bands at 79 k-points) on 16 vCPUs (AMD EPYC), summing to 2.3 min.", "r²SCAN+SOC single point with band energies (5 atoms, 600 k-points, bands at 12 k-points): 19 s on 4 vCPUs (AMD EPYC).", "Gaussian-process model of a hybrid's correction to the bands, 5 runs: 1 to 2 s each on 4 vCPUs (AMD EPYC), summing to 8 s.", "HSE06+SOC single point with band energies, 4 runs (5 atoms, 75 k-points, light settings): from 3.0 min (bands at 20 k-points) to 4.7 min (bands at 28 k-points) on 16 vCPUs (AMD EPYC), summing to 15 min.", "BoltzTraP2, band interpolation and Boltzmann transport (5 atoms, 11 bands, 825 irreducible k-points): 45 s on 4 vCPUs (AMD EPYC).", "BoltzTraP2, band interpolation and search for valleys (5 atoms, 11 bands, 825 irreducible k-points): 38 s on 4 vCPUs (AMD EPYC).", "Together these used 4.8 vCPU-hours."]}}